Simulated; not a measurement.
{"formula": "Hf2Fe2CoIrAl2", "space_group": "P-4m2", "property": "Mössbauer parameters", "of": {"nucleus": "57Fe"}, "method": {"name": "r²SCAN", "program": "dft", "known_error": "In our tests its isomer shifts missed 37 measured ones by 0.07 mm/s on average, and its splittings were typically a quarter off, but far more in FeSi, FeP and FeSe and where d orbitals are nearly degenerate."}, "notes": ["The parameters are for atoms at rest. Velocities are for the γ ray of 14.41 keV. The splitting has the sign of eQVzz, for the excited level's tabulated quadrupole moment Q of +160 mb (Stone, IAEA, INDC(NDS)-0833, 2021). A site's number counts its element's sites in the structure's order.", "The isomer shift is against α-iron, at room temperature, from the density at the nucleus by a straight line that is fitted to the measured shifts of 37 sites.", "Spin–orbit coupling is left out, which can move the gradients at and beside Hf and Ir. In our tests it moved some heavy elements' by next to nothing, and Bi's in Bi₂Se₃ by over half.", "The remaining notes are on the crystal's structure and ground state.", "r²SCAN puts the magnetic metals Cr, Fe and Co too low in energy beside many of their compounds, so one that has been made can seem unstable, most of all where that element is among its competing phases.", "The ground state's two gaps alone don't show whether spin–orbit coupling has inverted the bands.", "In an intermetallic compound, boride, carbide or silicide of a transition metal, the gap in r²SCAN can be too wide as well as too narrow."], "values": {"sites": {"Fe1": {"isomer_shift_mm_per_s": 0.19, "quadrupole_splitting_mm_per_s": -0.11, "Vzz_1e21_V_per_m2": -0.66, "asymmetry": 0, "Vzz_axis": "along c"}, "Fe2": {"isomer_shift_mm_per_s": 0.27, "quadrupole_splitting_mm_per_s": 0.14, "Vzz_1e21_V_per_m2": 0.85, "asymmetry": 0, "Vzz_axis": "along c"}}, "mean_isomer_shift_mm_per_s": 0.23}, "structure": {"cell": {"a": 4.284, "c": 6.067}, "sites": [["Hf", "2g", 0, 0.5, 0.2402], ["Fe", "1a", 0, 0, 0], ["Fe", "1c", 0.5, 0.5, 0.5], ["Co", "1b", 0.5, 0.5, 0], ["Ir", "1d", 0, 0, 0.5], ["Al", "2g", 0, 0.5, 0.7505]], "relaxed_in": "r²SCAN", "starting_structure": "a calculated one from the Open Quantum Materials Database"}, "ground_state": {"method": "r²SCAN", "program": "dft", "energy_above_hull_meV_per_atom": 81, "magnetic_order": "none"}, "notes_on_the_results": {"notes": ["By Löwdin's projections, Fe1's d orbitals hold 7.06 electrons, and dxy + dx²−y² − (dxz + dyz)/2 − dz² is 0.00, with z along the axis of Vzz; Fe2's d orbitals hold 7.03 electrons, and dxy + dx²−y² − (dxz + dyz)/2 − dz² is 0.00, with z along the axis of Vzz. These counts move charge from anions to cations, so they compare only between sites with like neighbours, and to about 0.03 electron. A positive imbalance makes Vzz more positive, but uneven p orbitals, which aren't counted, often outweigh it."]}, "run_times": {"this_property": ["r²SCAN single point with electric field gradients (8 atoms, 360 k-points): 23 s on 4 vCPUs (AMD EPYC).", "r²SCAN single point (8 atoms, 360 k-points): 27 s on 4 vCPUs (AMD EPYC).", "Together these used 3.3 vCPU-minutes."]}}